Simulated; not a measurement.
{"formula": "HgCdO2", "space_group": "C2/m", "property": "point defect", "of": {"defect": "interstitial O"}, "method": {"name": "r²SCAN supercell at one k-point, searched from several starting structures in PBEsol, corrected for its size, and set against HSE06's band edges", "program": "VASP 6.6.1, with our DFT code for the band edges and the permittivity, and pydefect 0.10.1 for the correction", "known_error": "This sort of defect wasn't checked systematically, but donors' levels deeper than 0.1 eV were 0.4 eV from measured ones on average, and anion vacancies' 0.6 eV; formation energies were 0.5 eV off for Schottky and Frenkel pairs, nearly all in halides, and a like calculation of neutral oxygen vacancies was 0.8 eV off."}, "notes": ["Charges from +2 to −2 were calculated, in a supercell of 64 atoms whose images lie 10.5 Å apart. There, at one mean-value k-point, away from Γ, VASP relaxed 18 defect structures with PBEsol, and then, with r²SCAN, the best at each charge that the defect held. A relaxation stops, often at its first step in the second functional, once it is predicted to gain under 4 meV more in the first or 8 meV in the second, and that gain is counted. One that runs out of steps may have up to 50 meV left. The size correction (after Kumagai and Oba) uses a static permittivity of 7.7 to 10.9 by axis.", "The remaining notes are on the crystal's structure and ground state.", "The gap of an oxide of Zn, Cd, In or tetravalent Sn in r²SCAN is often half the real one."], "caution": "Some of these results are doubtful; see the notes after them.", "values": {"host_band_gap_eV": 1.93, "stable_charges": [0], "transition_levels": [], "formation_energy_with_fermi_level_at_valence_band_top_eV": {"+1": 2.45, "0": 2.34, "-1": 4.33, "-2": 6.32}, "formation_energy_with_fermi_level_in_mid_gap_eV": 2.34, "growth_for_these_energies": {"chemical_potentials_from_elements_at_0_K_eV": {"O": -0.9}, "in_equilibrium_with": ["elemental Hg", "solid CdO from the Materials Project"]}}, "structure": {"cell": {"a": 6.036, "b": 3.473, "c": 6.241, "beta": 99.71}, "sites": [["Hg", "2a", 0, 0, 0], ["Cd", "2d", 0, 0.5, 0.5], ["O", "4i", 0.1336, 0, 0.3123]], "relaxed_in": "r²SCAN", "starting_structure": "a calculated one from the Materials Project"}, "ground_state": {"method": "r²SCAN", "program": "our DFT code", "energy_above_hull_meV_per_atom": 0, "magnetic_order": "none"}, "notes_on_the_results": {"notes": ["The perfect crystal gains by a distortion that a defect or a carrier set off in the larger supercell, so it is probably unstable at 0 K, and these numbers are for the undistorted form.", "Aligned by the mean electrostatic potential, HSE06's valence-band top lies 0.70 eV below r²SCAN's, and its conduction-band bottom 0.30 eV above r²SCAN's, whose gap is 0.93 eV with the supercell's settings. These values leave out spin–orbit coupling, which widens the ground state's gap by 0.04 eV. Unless it is said below, a deep level stays put while those edges move, so its depth changes by that edge's shift.", "With r²SCAN, VASP also ran the states that are stable or nearly so in a larger supercell, of 128 atoms whose images lie 13.9 Å apart, but at a charge of −2, a distortion arises there by which the perfect crystal itself gains 0.09 eV. In that cell the formation energy differs from the first cell's by roughly −0.6 eV at a charge of −2, 0.0 eV at a charge of 0, −0.3 eV at a charge of −1 and 0.0 eV at a charge of +1. That includes the effect of the cell's size, and where a state distorts the crystal, it is counted from the perfect crystal with that distortion. All these states keep the first cell's energies, which are less sure than usual, and the undistorted crystal is probably unstable at 0 K.", "The defect is neutral at every Fermi level, with no level in the gap. No positive state was found to be stable in the gap (though the crossing (+1/0) lies only 0.10 eV inside the valence band). No negative state was found to be stable in the gap (though the crossing (0/−1) lies only 0.05 eV inside the conduction band).", "At a charge of 0, it has 1 O at 1.50 Å, and one O atom has moved 0.9 Å away from it.", "At a charge of −2 it or the atoms near it can rearrange, but the best such structure that was found misses being stable by 0.11 eV where it comes nearest: it has 3 Hg at 2.23 to 2.28 Å, 1 Cd at 2.25 Å and 1 O at 2.65 Å.", "By these energies the crystal can't form from O₂ at 1000 K and 1 bar (−1.10 eV for O), so the growth that needs the least of that gas is taken, whether or not it is the best. From its element at 0 K, whatever else that would form, it costs 0.90 eV less.", "At a charge of +1, where it isn't stable, the last carriers may be the band's own, which only so small a cell holds near the defect. Only its likeliest places were calculated, so a lower one may have been missed. Only the nearest neighbours are listed, so longer bonds may be left out."]}, "run_times": {"this_property": ["Our DFT code, r²SCAN single point (4 atoms, 147 k-points): 7 s on 4 vCPUs (AMD EPYC).", "Our DFT code, HSE06 single point (4 atoms, 256 k-points): 23 s on 16 vCPUs (AMD EPYC).", "Our DFT code, r²SCAN single point with band energies (4 atoms, 288 k-points, bands at 4 k-points): 6 s on 4 vCPUs (AMD EPYC).", "Our DFT code, r²SCAN DFPT Γ-point phonons, permittivity and Born charges with their ground state (4 atoms, 324 k-points, further k-points of its own for the field's response): 33 s on 16 vCPUs (Intel Xeon).", "pydefect, finite-size charge corrections, 18 runs: 2 to 4 s each on 4 vCPUs (AMD EPYC), summing to 45 s.", "Its runs, timed or not, include those on the perfect crystal, and any on an element, but not those behind its hull of competing phases."]}}